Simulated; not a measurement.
{"subject": "Segregation of B as an interstitial to the Σ3 (112)[1-10] symmetric tilt boundary of RhAl (CsCl type)", "series": ["Guests as interstitials at the Σ3 (112)[1-10] symmetric tilt boundary of RhAl (CsCl type), in which the guest changes", "B as an interstitial at the grain boundaries of RhAl (CsCl type), in which the boundary changes"], "method": "Plane-wave PAW r²SCAN, at a cutoff of 450 eV, with no spin–orbit coupling, zero-point energy or entropy. The periodic cell has 192 sites and one guest for every 0.87 nm² of the boundary, 9.9 Å from its images. Its size is fixed, and its second boundary, whose atoms are held, is 14.8 Å away. The learned potential PET-MAD proposed forms at the boundary from 63 starts. r²SCAN relaxed 6 of those forms, mostly the likeliest to be lowest. The perfect crystal, in a cell of 128 sites, was searched likewise. Throughout, the perfect crystal included, the guest is an added atom. It may prefer another sort of site, which isn't compared here. A guest beside a vacancy wasn't tried, and a large one may lie lower there. Relaxations ran to 0.015 eV/Å, looser than the program's default, on 4 k-points with a Gaussian smearing of 0.25 eV. Each energy is a single point on 22 k-points, at a smearing of 0.15 eV, with a search for lower electronic states, extrapolated to no smearing. In those the program solves a few k-points and interpolates to the rest, which isn't its default, and the search's trials take a coarser mesh. The other cells' meshes are about as dense. The other methods are such single points on r²SCAN's lowest structures, scaled to their own volume of RhAl: PBEsol (360 eV, lengths × 0.9977) and RPBE (360 eV, lengths × 1.0142). Neighbours are an element's atoms up to 1.25 times as far as its nearest. A segregation energy is a form's energy less that of the guest's lowest form in the perfect crystal, so a negative one means that the boundary binds it. The perfect crystal's lowest form was also relaxed in r²SCAN in a cell of 432 sites. That changes its lowest energy by -0.13 eV in r²SCAN, and the segregation energies count from there. PBEsol and RPBE take r²SCAN's change. Whether the guest would dissolve or precipitate isn't tested.", "known_errors": "In our tests on 6 cases in conducting compounds, twice the area moved the lowest segregation energy by 0.03 eV on average (3% of the mean size, and at most 0.05 eV), and the change in the work of separation by 0.02 eV on average (2% of the mean size, and at most 0.03 eV). Harder searches on other potentials found a form over 0.05 eV lower, in the bulk or at the boundary, in 1 of 20 random cases, and on the faces in 1 of 20. The wider cells were of NiAl, RuAl and TiN, the searches were in those, ZrN and TaN, and neither had a silicide or an antisite. An added guest in a conducting compound has many forms. ", "lab_check": "Too few measurements could be compared to pass or fail our segregation energies in conducting compounds. Against the only one, a loosely measured free energy in NiAl, r²SCAN bound the guest too strongly, by 438% of the measured size.", "clean_boundary": {"method": "r²SCAN", "crystal": "CsCl type", "sigma": 3, "disorientation_deg": 60.0, "energy_J_m2": 0.646, "excess_volume_A": 0.18, "work_of_separation_J_m2": 3.93, "roomiest_hole_radius_A": 1.9, "roomiest_hole_radius_in_the_bulk_A": 1.67, "repeat_in_coincidence_cells": 1, "found_by": "A search of 1,212 trials on interatomic potentials, ranked by the learned PET-MAD, varied the grains' slide, the boundary's number of atoms and its repeat, at the crystal's composition. r²SCAN relaxed the lowest candidates, and this is the lowest of those that ended soundly, or the simplest that ties with it."}, "in_the_perfect_crystal": [{"form": "interstitial", "r²SCAN": {"nearest_site_of_the_clean_cell_A": 1.49, "guest_to_neighbours_A": {"Rh": [1.83, 1.83], "Al": [2.2, 2.2, 2.2, 2.2]}, "guest_Voronoi_volume_A3": 8.9, "largest_move_of_the_host_A": 0.34, "guest_Bader_charge_e": -0.86, "guest_Hirshfeld_moment_muB": 0.0}, "PBEsol": {"guest_Hirshfeld_moment_muB": 0.0}, "RPBE": {"guest_Hirshfeld_moment_muB": 0.0}}, {"form": "interstitial", "r²SCAN": {"nearest_site_of_the_clean_cell_A": 1.49, "guest_to_neighbours_A": {"Al": [1.94, 1.94], "Rh": [2.1, 2.1, 2.1, 2.1]}, "guest_Voronoi_volume_A3": 8.6, "largest_move_of_the_host_A": 0.45, "guest_Bader_charge_e": -1.17, "guest_Hirshfeld_moment_muB": 0.24, "above_the_lowest_eV": 0.37}}], "at_the_boundary": [{"form": "interstitial, on the plane", "such_places_per_nm2": 4.6, "r²SCAN": {"nearest_site_of_the_clean_cell_A": 1.86, "guest_to_neighbours_A": {"Rh": [1.96, 1.96, 2.11, 2.13], "Al": [2.09, 2.09]}, "guest_Voronoi_volume_A3": 8.7, "largest_move_of_the_host_A": 0.22, "guest_Bader_charge_e": -0.7, "guest_Hirshfeld_moment_muB": 0.0, "segregation_energy_eV": -2.22}, "PBEsol": {"guest_Hirshfeld_moment_muB": 0.0}, "RPBE": {"guest_Hirshfeld_moment_muB": 0.0}}, {"form": "interstitial, on the plane", "such_places_per_nm2": 4.6, "r²SCAN": {"nearest_site_of_the_clean_cell_A": 1.83, "guest_to_neighbours_A": {"Rh": [1.95, 1.96], "Al": [2.06, 2.06, 2.28, 2.29]}, "guest_Voronoi_volume_A3": 9.2, "largest_move_of_the_host_A": 0.16, "guest_Bader_charge_e": -1.51, "guest_Hirshfeld_moment_muB": 0.0, "segregation_energy_eV": -1.9}}, {"form": "interstitial, 1.2 Å from the plane", "such_places_per_nm2": 9.2, "r²SCAN": {"nearest_site_of_the_clean_cell_A": 1.5, "guest_to_neighbours_A": {"Al": [2.0, 2.01], "Rh": [2.03, 2.03, 2.05, 2.17]}, "guest_Voronoi_volume_A3": 8.6, "largest_move_of_the_host_A": 0.49, "guest_Bader_charge_e": -0.93, "guest_Hirshfeld_moment_muB": 0.0, "segregation_energy_eV": -0.91}}, {"form": "interstitial, 1.2 Å from the plane", "such_places_per_nm2": 9.2, "r²SCAN": {"nearest_site_of_the_clean_cell_A": 1.5, "guest_to_neighbours_A": {"Rh": [1.86, 1.87], "Al": [2.17, 2.23, 2.24, 2.28]}, "guest_Voronoi_volume_A3": 9.3, "largest_move_of_the_host_A": 0.35, "guest_Bader_charge_e": -0.94, "guest_Hirshfeld_moment_muB": 0.0, "segregation_energy_eV": -0.82}}, {"form": "interstitial, 2.3 Å from the plane", "such_places_per_nm2": 9.2, "r²SCAN": {"nearest_site_of_the_clean_cell_A": 1.27, "guest_to_neighbours_A": {"Rh": [1.98, 2.08, 2.08, 2.1], "Al": [2.02, 2.04]}, "guest_Voronoi_volume_A3": 8.7, "largest_move_of_the_host_A": 0.77, "guest_Bader_charge_e": -0.85, "guest_Hirshfeld_moment_muB": 0.0, "segregation_energy_eV": -0.4}}], "lowest_form": {"segregation_energy_eV": {"r²SCAN": -2.22, "PBEsol": -2.22, "RPBE": -1.99}, "agreement": "The methods agree on the sign. In r²SCAN, PBEsol and RPBE the boundary binds the guest. They span 0.23 eV, or 10% of the largest."}, "cohesion": {"method": "The cell is parted at the weakest cut that was found for the clean boundary (others may be as weak) by 13 Å of vacuum, with a dipole correction, and relaxed. The change in the work of separation is the guest's energy on the faces less that in its lowest form at the boundary (Rice and Wang's measure), so a positive one strengthens it and a negative one embrittles it. This is ideal brittle parting, with no plasticity, and it matters only as far as the guest gathers there. r²SCAN relaxed 1 of the potential's forms on the faces.", "lab_check": "Too few measurements could be compared to pass or fail our changes to cohesion in conducting compounds. r²SCAN had the right sign for 0 of 2 guests that mechanical tests find to strengthen NiAl's boundaries, or for 2 of 2 with the guest left where the cut finds it. No other compound was checked.", "with_the_guest_in_its_lowest_form_on_or_just_under_either_face": {"form": "added, 0.5 Å beyond the outermost plane of a face that ends in Al and Rh", "r²SCAN": {"guest_to_neighbours_A": {"Rh": [2.01, 2.01, 2.13], "Al": [2.18]}, "largest_move_of_the_host_A": 0.22, "guest_Bader_charge_e": -0.04, "guest_Hirshfeld_moment_muB": 0.0, "change_in_work_function_eV": 0.12, "segregation_energy_eV": -3.89}, "PBEsol": {"guest_Hirshfeld_moment_muB": 0.0}, "RPBE": {"guest_Hirshfeld_moment_muB": 0.0}, "change_in_work_of_separation_eV_per_guest": {"r²SCAN": -1.67, "PBEsol": -1.56, "RPBE": -1.32}, "at_this_coverage": {"r²SCAN": {"J_m2": -0.31, "percent_of_the_clean_work": -7.8}}, "agreement": "The methods agree on the sign. In r²SCAN, PBEsol and RPBE it lowers the work of separation of the boundary. They span 0.35 eV, or 21% of the largest."}, "with_the_guest_left_where_that_cut_finds_it": "the same form"}, "structure": {"about": "The lowest form at the boundary, relaxed in r²SCAN, in Å, from the guest outwards. The boundary is normal to z.", "cell": [[8.425, 5.159, 0.0], [-8.425, 5.159, 0.0], [0.0, 0.0, 29.547]], "atoms": "B 0.00 0.00 0.00; Rh -0.07 -1.32 1.45; Rh -0.07 -1.32 -1.45; Al -0.05 1.48 -1.48; Al -0.05 1.48 1.48; Rh 2.06 0.44 0.00; Rh -2.09 0.42 0.00; Al 2.10 -2.17 0.00; Al -2.21 -2.17 0.00; Al 2.06 -0.38 2.53; Al 2.06 -0.38 -2.53; Al -2.18 -0.38 -2.53; Al -2.18 -0.38 2.53; Al 2.07 3.05 0.00; Al -2.17 3.05 0.00; Rh -0.06 0.49 3.80; Rh -0.06 0.49 -3.80; Rh 2.07 2.19 2.54; Rh 2.07 2.19 -2.54; Rh -2.18 2.19 -2.53; Rh -2.18 2.19 2.53; Al -0.05 -3.87 1.34; Al -0.05 -3.87 -1.34; Rh -0.05 3.94 -1.39; Rh -0.05 3.94 1.39; Al -0.06 -2.11 3.82; Al -0.06 -2.11 -3.82; Rh 2.04 -2.98 2.53; Rh 2.04 -2.98 -2.53; Rh -2.16 -2.98 -2.54; Rh -2.16 -2.98 2.54; Rh 4.15 -1.25 1.39; Rh 4.15 -1.25 -1.39; Al 4.17 1.31 1.36; Al 4.17 1.31 -1.36; Rh -4.25 -1.24 -1.39; Rh -4.25 -1.24 1.39; Al -4.27 1.31 -1.36; Al -4.27 1.31 1.36; Al -0.06 3.09 -3.77; Al -0.06 3.09 3.77; Rh 2.05 -1.23 4.99; Rh 2.05 -1.23 -4.99; Al 2.05 1.36 4.97; Al 2.05 1.36 -4.97; Rh -2.16 -1.23 4.99; Rh -2.16 -1.23 -4.99; Al -2.17 1.36 -4.97; Al -2.17 1.36 4.97; Rh 4.16 0.50 3.80; Rh 4.16 0.50 -3.80; Rh -4.27 0.50 -3.80; Rh -4.27 0.50 3.80; Al 4.14 -2.09 3.75; Al 4.15 -2.09 -3.75; Rh -0.06 -4.66 3.80; Rh -0.06 -4.66 -3.80; Al -4.26 -2.09 -3.75; Al -4.26 -2.09 3.75; Al -0.06 -0.36 6.20; Al -0.06 -0.36 -6.21; Rh 6.26 0.45 0.00; Rh -6.35 0.46 0.00; Rh -0.06 2.22 6.19; Rh -0.06 2.22 -6.19; Al 2.05 -3.80 4.97; Al 2.05 -3.80 -4.97; Al -2.17 -3.81 4.97; Al -2.16 -3.81 -4.97; Al 6.26 -0.38 2.50; Al 6.26 -0.38 -2.50; Al -6.37 -0.37 -2.50; Al -6.37 -0.37 2.50; Rh -0.06 -2.94 6.21; Rh -0.06 -2.94 -6.21; Al 4.16 -0.36 6.20; Al 4.16 -0.36 -6.20; Al -4.27 -0.36 -6.20; Al -4.27 -0.36 6.20; Rh 2.05 0.50 7.41; Rh 2.05 0.50 -7.41; Rh -2.17 0.50 -7.41; Rh -2.17 0.50 7.41; Rh 4.15 2.22 6.20; Rh 4.15 2.22 -6.20; Al -0.06 4.79 -6.20; Al -0.06 4.79 6.20; Rh -4.27 2.22 -6.20; Rh -4.27 2.22 6.20; Al 2.05 -2.08 7.41; Al 2.05 -2.08 -7.41; Al -2.17 -2.08 -7.41; Al -2.17 -2.08 7.41; Rh 6.26 -1.22 4.98; Rh 6.26 -1.23 -4.98; Rh -6.37 -1.22 -4.98; Rh -6.37 -1.22 4.98; Al 2.05 3.08 7.40; Al 2.05 3.08 -7.41; Al -2.17 3.08 -7.40; Al -2.17 3.08 7.40; Rh -0.06 -1.22 -8.62; Rh -0.06 -1.22 8.62; Al -0.06 1.37 8.61; Al -0.06 1.37 -8.62; Al -0.06 -3.79 8.62; Al -0.06 -3.79 -8.62; Rh -0.06 3.94 -8.61; Rh -0.06 3.94 8.61; Rh 4.15 -1.22 8.61; Rh 4.15 -1.22 -8.61; Al 4.15 1.37 8.61; Al 4.15 1.37 -8.61; Rh -4.27 -1.22 8.61; Rh -4.27 -1.22 -8.61; Rh 6.26 0.50 7.41; Rh 6.26 0.50 -7.41; Al -4.27 1.37 8.61; Al -4.27 1.37 -8.61; Rh -6.38 0.50 -7.41; Rh -6.38 0.50 7.41; Al 2.04 -0.35 9.84; Al 2.04 -0.35 -9.84; Al -2.17 -0.35 9.84; Al -2.17 -0.35 -9.84; Rh 2.05 2.23 9.83; Rh 2.05 2.23 -9.83; Rh -2.17 2.23 -9.83; Rh -2.17 2.23 9.83; Rh 2.05 -2.93 9.83; Rh 2.05 -2.93 -9.83; Rh -2.17 -2.93 9.83; Rh -2.17 -2.93 -9.83; Rh -0.06 0.51 11.01; Rh -0.06 0.51 -11.01; Al -0.06 -2.06 -11.06; Al -0.06 -2.06 11.06; Al -0.06 3.10 -11.05; Al -0.06 3.10 11.05; Al 6.26 -0.35 9.84; Al 6.26 -0.35 -9.84; Al -6.38 -0.35 9.84; Al -6.38 -0.35 -9.84; Rh 4.15 0.51 11.01; Rh 4.15 0.51 -11.01; Rh -4.28 0.51 11.01; Rh -4.27 0.51 -11.01; Rh -0.06 -4.65 11.01; Rh -0.06 -4.65 -11.01; Al 4.15 -2.06 -11.05; Al 4.15 -2.06 11.05; Al -4.27 -2.06 11.05; Al -4.27 -2.06 -11.05; Rh 2.04 -1.19 12.27; Rh 2.04 -1.19 -12.27; Rh -2.17 -1.19 12.27; Rh -2.17 -1.19 -12.27; Al 2.04 1.38 -12.30; Al 2.04 1.38 12.30; Al -2.17 1.38 12.30; Al -2.17 1.38 -12.30; Al 2.04 -3.78 12.30; Al 2.04 -3.78 -12.30; Al -2.17 -3.78 12.30; Al -2.17 -3.78 -12.30; Al -0.06 -0.31 13.43; Al -0.06 -0.31 -13.43; Rh -0.06 2.25 -13.40; Rh -0.06 2.25 13.40; Rh -0.06 -2.91 -13.40; Rh -0.06 -2.91 13.40; Rh 6.25 -1.19 12.27; Rh 6.25 -1.19 -12.27; Rh -6.38 -1.19 12.27; Rh -6.38 -1.19 -12.27; Al 4.15 -0.31 13.43; Al 4.15 -0.31 -13.43; Al -4.28 -0.31 13.43; Al -4.28 -0.31 -13.43; Rh 4.15 2.25 -13.40; Rh 4.15 2.25 13.40; Rh -4.28 2.25 -13.40; Rh -4.28 2.25 13.40; Al -0.06 4.85 13.43; Al -0.06 4.85 -13.43; Rh 2.04 0.55 -14.77; Rh -2.17 0.55 -14.77; Al 2.04 -2.04 -14.77; Al -2.17 -2.04 -14.77; Al 2.04 3.12 -14.77; Al -2.17 3.12 -14.77; Rh 6.25 0.55 -14.77; Rh -6.38 0.55 -14.77"}, "run_times": ["relaxations with the learned potential PET-MAD, which propose the guest's sites, 3 runs (128 to 192 atoms): 115 to 256 s each on 16 vCPUs (AMD EPYC, Intel Xeon).", "r²SCAN relaxation, 15 runs (128 to 193 atoms): 87 to 788 s each on 8 vCPUs (AMD EPYC, Intel Xeon).", "r²SCAN single point, with a search for lower electronic states, in the DFT code, 4 runs (128 to 433 atoms): 29 to 142 s each on one H100.", "r²SCAN single point, with a search for lower electronic states, in the DFT code, 8 runs (128 to 193 atoms): 207 to 1,157 s each on 16 vCPUs (AMD EPYC, Intel Xeon).", "PBEsol stresses of the perfect crystal, for its lattice, in the DFT code (2 atoms): 10 s on 16 vCPUs (AMD EPYC).", "PBEsol single point, with a search for lower electronic states, in the DFT code (129 atoms): 103 s on 16 vCPUs (AMD EPYC).", "PBEsol single point, with a search for lower electronic states, in the DFT code, 3 runs (128 to 192 atoms): 21 to 28 s each on one H100.", "RPBE stresses of the perfect crystal, for its lattice, in the DFT code (2 atoms): 8 s on 16 vCPUs (AMD EPYC).", "RPBE single point, with a search for lower electronic states, in the DFT code (129 atoms): 102 s on 16 vCPUs (AMD EPYC).", "RPBE single point, with a search for lower electronic states, in the DFT code, 4 runs (128 to 193 atoms): 17 to 28 s each on one H200.", "r²SCAN single point, with a search for lower electronic states, in the DFT code, 3 runs (192 to 193 atoms): 46 to 66 s each on one H200.", "PBEsol single point, with a search for lower electronic states, in the DFT code, 2 runs (193 atoms): 21 to 28 s each on one H200.", "r²SCAN relaxation, 2 runs (192 to 433 atoms): 16 to 17 s each on one H100.", "r²SCAN relaxation, 2 runs (192 to 193 atoms): 15 to 19 s each on one H200.", "RPBE single point, with a search for lower electronic states, in the DFT code (192 atoms): 38 s on one H100."]}